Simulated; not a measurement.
{"formula": "Ba7I2Br12", "space_group": "P-6", "property": "band gap under pressure", "method": {"name": "r²SCAN+rVV10, from cells of slightly less and more volume with the shape and atoms relaxed, at 0 K", "program": "dft", "known_error": "In our tests of r²SCAN on nine mostly stiff crystals without moments, the gap's dE/d ln V was on average 1.0 eV from the measured one and its dE/dP 7 meV per GPa, though a soft crystal's error per GPa can be many times that."}, "notes": ["The slopes leave out spin–orbit coupling, which can change them.", "The remaining notes are on the crystal's structure and ground state.", "The gap of a halide in r²SCAN+rVV10 is typically 25 to 35% too narrow, by our tests.", "With spin–orbit coupling a gap in r²SCAN+rVV10 is usually too narrow, so it needn't be nearer the real one than the gap without."], "structure": {"cell": {"a": 13.144, "c": 4.948}, "sites": [["Ba", "1a", 0, 0, 0], ["Ba", "3j", 0.4145, 0.1223, 0], ["Ba", "3k", 0.125, 0.7111, 0.5], ["I", "1c", "1/3", "2/3", 0], ["I", "1f", "2/3", "1/3", 0.5], ["Br", "3j", 0.1174, 0.2778, 0], ["Br", "3j", 0.4341, 0.3741, 0], ["Br", "3k", 0.0504, 0.4379, 0.5], ["Br", "3k", 0.2214, 0.1263, 0.5]], "relaxed_in": "r²SCAN+rVV10", "starting_structure": "a calculated one from the Alexandria database"}, "values": {"gap_slope_with_pressure_meV_per_GPa": -40.3, "gap_slope_with_log_volume_eV": 1.19, "least_direct_gap_slope_with_log_volume_eV": 1.19, "hydrostatic_bulk_modulus_GPa": 29.5}, "ground_state": {"method": "r²SCAN+rVV10", "program": "dft", "energy_above_hull_meV_per_atom": 22, "band_gap_eV": 4.37, "band_gap_with_spin_orbit_eV": 4.11, "magnetic_order": "none"}, "notes_on_the_results": {"notes": ["With 2% less and more volume (steps of 0.02 in ln V), and the shape and atoms relaxed, the pressure changes by +0.62 and −0.56 GPa, which is a bulk modulus of 29.5 GPa. Each 1% of volume changes a by 0.27% and c by 0.46%.", "The r²SCAN+rVV10 gap changes by −27 meV when squeezed and by +21 meV when stretched, so dE/d ln V is 1.19 eV and dE/dP is −40.3 meV per GPa.", "The gap stays direct, so the least direct gap has nearly the same slope."]}, "run_times": {"this_property": ["r²SCAN+rVV10 relaxation in a fixed cell, 5 runs (21 atoms, 72 k-points): from 15 s (1 step) to 56 s (4 steps) on 16 vCPUs (Intel Xeon), summing to 2.9 min.", "r²SCAN+rVV10 single point with band energies, 3 runs (21 atoms, 20 k-points, bands at 28 k-points): 18 to 26 s each on 16 vCPUs (Intel Xeon), summing to 65 s.", "Together these used 63 vCPU-minutes."]}}